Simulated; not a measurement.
{"molecule": "BH(tBu)2", "what": "The cross section and rate for the ionisation of bis(tert-butyl)borane by electrons, with its polarisability, in the gas", "formula": "C8H19B", "ligands": {"tBu": "tert-butyl"}, "about": "Each species is calculated as one molecule in vacuum, in its lowest form found. Molecules are chosen to fill series, and some have never been made.", "series": ["The ions of MH(tBu)2, in the gas", "The ions of BHX2, in the gas", "The ions of BH₃₋ₙ(tBu)ₙ, in the gas"], "method": {"structure": "The lowest form found of the neutral, a singlet, from starts that the learned potential OrbMol-v2 proposed. It was relaxed in ωB97X-D3(BJ), in PySCF.", "cross_section": "The binary-encounter-Bethe (BEB) model of Kim and Rudd (Phys. Rev. A 50, 3954), a formula with no fitted constant, on the binding and kinetic energies of Hartree–Fock orbitals from PySCF 2.15.1. Those are in def2-TZVP. The level with the largest share (100%) of the orbital that ωB97X-D3(BJ)'s ion lacks is moved to ωB97M-V's vertical ionisation energy, as is any that lies above that, and the others keep Hartree–Fock's energies, which are often too deep. The rates depend strongly on those levels, so they're rougher than the peak. It's the total over all the ions that a collision gives, but leaves out excitation followed by autoionisation. Orbitals of like energies are listed together.", "on_G₀W₀'s_levels": "The same sum, on ωB97X-D3(BJ)'s orbitals in that basis, with their binding energies from PySCF's G₀W₀ (density-fitted, by analytic continuation), and with no level moved. Each estimates a band of the photoelectron spectrum, without spin–orbit coupling, though beyond about 20 eV a real band often breaks up into satellites. Levels that DFT puts deeper than 40 eV only keep DFT's energies, and are marked so. A level's make-up is Löwdin's, in the free atoms' orbitals.", "dipole_and_polarisability": "ωB97M-V without its VV10 term, in PySCF, with all electrons in x2c-TZVPPall and diffuse functions. The polarisability is the electronic part alone, from the dipole in small static fields."}, "checks_against_measurements": ["On 13 measured peak cross sections of main-group molecules (etchants, CO2 and halides of Si, Ga, Ge and Sn), BEB on Hartree–Fock's levels is off by a mean of 1.54 Å² (20.6%), and it misses the limits that were set beforehand (20% in values, 50% in their differences, and 85% of those with the right sign). Its mean signed error is -9.8%, and its largest is 3.71 Å². Its differences between related molecules are 38% off, and 10 of the 11 that are clearly not zero have the right sign. On those 13, BEB on G₀W₀'s levels is off by 22.7%, and misses the limits too. On 7 more (alcohols, oxides of nitrogen and C2H2), which are too few to judge, the two are off by 12.5% and 20.6%, or 16.1% and 19.5% with a rough value for SiMe4.", "The rates, and the cross sections away from the peak, aren't checked.", "On 240 measured photoelectron bands up to 20 eV, of 50 small closed-shell molecules with no metal (matched in order), G₀W₀ is off by a mean of 0.24 eV (1.6%) and at most 1.0 eV, which passes the limit of 3% that was set beforehand. On 58 measured first bands of closed shells, many with heavy atoms, G₀W₀ is off by a mean of 0.15 eV (1.3%) and at most 0.5 eV, which passes the limit of 3% that was set beforehand. Radicals' aren't checked.", "On 16 measured polarisabilities (of hydrides, halides, three metallocenes and OsO4), ωB97M-V is off by a mean of 0.31 Å³ (3.6%), which passes the limit of 6% that was set beforehand, as do its trends. It had no case like this one, so this counts as unchecked."], "vertical_ionisation_energy_eV": {"ωB97M-V": 9.56, "PBE0-D3(BJ)": 9.21, "r²SCAN-D4": 8.95, "B2GP-PLYP-D3(BJ)": 9.46, "CCSD(T)": 9.67}, "Hartree–Fock_orbitals_[binding_eV,kinetic_eV,electrons]": [[10.7, 35.7, 2, "moved to the ionisation energy"], [11.4, 31.0, 2], [12.4, 34.1, 4], [12.7, 32.9, 4], [13.9, 28.4, 6], [14.2, 27.7, 2], [14.6, 26.6, 4], [14.8, 25.8, 2], [16.0, 25.5, 6], [16.6, 24.5, 4], [18.1, 26.7, 2], [20.3, 35.2, 2], [21.5, 32.9, 2], [25.1, 34.5, 8], [29.4, 34.1, 4], [206.3, 296.6, 2], [305.1, 435.9, 16]], "BEB_cross_section_Å²": {"10 eV": 0.0586, "12 eV": 0.405, "15 eV": 2.13, "20 eV": 7.33, "30 eV": 15.3, "50 eV": 22.0, "70 eV": 23.4, "100 eV": 22.8, "200 eV": 18.0, "500 eV": 10.5, "1000 eV": 6.34}, "its_peak": {"eV": 74, "Å²": 23.4}, "BEB_rate_coefficient_for_Maxwellian_electrons_m³_per_s": {"kT = 2 eV": {"value": 3.5e-16, "with_the_methods'_highest_and_lowest_ionisation_energies": [3.4e-16, 4.2e-16]}, "kT = 3 eV": {"value": 3.4e-15, "with_the_methods'_highest_and_lowest_ionisation_energies": [3.3e-15, 3.7e-15]}, "kT = 5 eV": {"value": 2.5e-14, "with_the_methods'_highest_and_lowest_ionisation_energies": [2.5e-14, 2.7e-14]}, "kT = 10 eV": {"value": 1.5e-13, "with_the_methods'_highest_and_lowest_ionisation_energies": [1.5e-13, 1.5e-13]}}, "on_G₀W₀'s_levels": {"G₀W₀_levels_[binding_eV,kinetic_eV,electrons,make-up]": [[9.9, 36.5, 2, "60% C 2p"], [10.6, 31.5, 2, "44% C 2p, 27% H 1s"], [11.6, 34.7, 4, "73% C 2p, 24% H 1s"], [11.9, 33.5, 4, "70% C 2p, 25% H 1s"], [13.1, 29.3, 6, "52% C 2p, 42% H 1s"], [13.4, 28.5, 2, "62% C 2p, 36% H 1s"], [13.8, 26.8, 6, "58% C 2p, 36% H 1s"], [15.0, 26.1, 6, "67% C 2p, 28% H 1s"], [15.4, 25.0, 4, "63% C 2p, 26% H 1s"], [16.6, 27.4, 2, "59% C 2p, 24% H 1s"], [18.2, 36.1, 2, "36% C 2p, 30% C 2s"], [19.1, 33.4, 2, "37% C 2p, 24% C 2s"], [22.2, 35.3, 8, "48% C 2s, 34% H 1s"], [25.2, 34.8, 4, "62% C 2s"], [186.0, 296.1, 2, "99% B 1s", "DFT's"], [279.2, 435.5, 16, "99% C 1s", "DFT's"]], "BEB_cross_section_Å²": {"10 eV": 0.00971, "12 eV": 0.502, "15 eV": 3.03, "20 eV": 9.19, "30 eV": 18.1, "50 eV": 25.0, "70 eV": 26.3, "100 eV": 25.4, "200 eV": 19.8, "500 eV": 11.5, "1000 eV": 6.9}, "its_peak": {"eV": 72, "Å²": 26.3}, "BEB_rate_coefficient_for_Maxwellian_electrons_m³_per_s": {"kT = 2 eV": 4.5e-16, "kT = 3 eV": 4.3e-15, "kT = 5 eV": 3.2e-14, "kT = 10 eV": 1.8e-13}, "agreement": "Its first level, at 9.92 eV, is 4% above ωB97M-V's vertical ionisation energy. Its peak is 12% above that on Hartree–Fock's levels, and its rate at kT = 3 eV is 29% above theirs."}, "in_ωB97M-V": {"dipole_moment_D": 0.36, "mean_polarisability_Å³": 17.1}, "atoms_in_ωB97X-D3(BJ)_Å": "B 0.000 0.000 0.000; H -0.291 -0.298 -1.136; C -0.450 1.839 1.886; C -0.366 1.486 0.394; C -1.675 1.910 -0.297; C 0.813 2.262 -0.247; H -0.766 2.889 2.011; H -1.185 1.210 2.415; H 0.518 1.728 2.394; H -1.864 2.989 -0.150; H -1.641 1.714 -1.380; H -2.539 1.363 0.115; H 0.888 2.074 -1.330; H 1.778 1.995 0.214; H 0.666 3.347 -0.106; C 1.473 -0.795 2.084; C 0.678 -1.166 0.824; C 1.567 -2.020 -0.098; C -0.564 -1.999 1.233; H 1.932 -1.698 2.523; H 2.288 -0.087 1.859; H 0.837 -0.344 2.858; H 2.454 -1.456 -0.432; H 1.926 -2.922 0.429; H 1.020 -2.345 -0.997; H -1.237 -1.431 1.898; H -1.146 -2.327 0.356; H -0.245 -2.904 1.778", "run_times": ["ωB97X-D3(BJ) relaxations of a neutral species, with its vibrations, and its single points in four functionals and with spin–orbit coupling, and its ions at that structure, its Hartree–Fock orbitals and its dipole in small fields, in PySCF (28 atoms): 972 s on 8 vCPUs (AMD EPYC).", "ωB97X-D3(BJ) single points of a neutral and its cation, with the neutral's Hartree–Fock orbitals and G0W0 levels, in PySCF (28 atoms): 158 s on 8 vCPUs (Intel Xeon)."]}